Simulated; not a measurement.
{"formula": "Mn(SeO3)2", "space_group": "P2_1/c", "property": "infrared spectrum", "method": {"name": "r²SCAN+U (U = 1.7 eV on Mn), from the harmonic vibrations at Γ and the Born charges, with those charges from Berry phases, and with the electronic permittivity in HSE06", "program": "dft", "known_error": "In our tests of r²SCAN on 200 measured infrared and Raman lines of 41 crystals, half of the frequencies were within 1.6% and nine in ten within 7%, soft ones worst, but no intensity was compared with a measurement; none of those tests was on a magnet."}, "notes": ["In our tests HSE06's electronic permittivity was 5% below the measured one in MnO, and 7 to 25% below PBEsol+U's in four oxides.", "By symmetry, the optical modes are 12Ag + 12Bg, seen in Raman spectra alone; and 14Au + 13Bu, seen in infrared spectra alone.", "Only a few kinds of bond are examined in naming a mode's motion, so it may also stretch others.", "The lines are at their harmonic, transverse frequencies. Stability away from Γ wasn't calculated. Intensities are areas, averaged over directions and for a mole of the formula as it's written. A relative one has the largest as 100, and is null where symmetry forbids the line. Brackets give the direction of the field that is absorbed. Only the main shares of the kinetic energy are given.", "The remaining notes are on the crystal's structure and ground state.", "In our tests on oxides, the gap in r²SCAN with a U missed measured ones by 0.5 eV on average, and was about as often too wide as too narrow.", "r²SCAN+U can choose the wrong magnetic order, or give one to a crystal that really has none."], "caution": "Some of these results are doubtful; see the notes after them.", "values": {"infrared_active_lines": 27, "strongest_line_cm-1": 627, "its_intensity_km_per_mol": 1591, "total_intensity_km_per_mol": 9281, "highest_polar_longitudinal_frequency_cm-1": 824, "lines": [{"frequency_cm-1": 78, "symmetry": "Ag", "relative_intensity": null, "raman_active": true, "kinetic_energy": "Se 61%, O 39%"}, {"frequency_cm-1": 95, "symmetry": "Au (∥ b)", "relative_intensity": 0, "raman_active": false, "kinetic_energy": "Se 53%, O 28%, Mn 18%"}, {"frequency_cm-1": 129, "symmetry": "Bg", "relative_intensity": null, "raman_active": true, "kinetic_energy": "Se 63%, O 37%"}, {"frequency_cm-1": 133, "symmetry": "Ag", "relative_intensity": null, "raman_active": true, "kinetic_energy": "Se 72%, O 28%"}, {"frequency_cm-1": 137, "symmetry": "Au (∥ b)", "relative_intensity": 0, "raman_active": false, "kinetic_energy": "Se 70%, O 22%"}, {"frequency_cm-1": 144, "symmetry": "Bu (⊥ b)", "relative_intensity": 0, "raman_active": false, "kinetic_energy": "Se 72%, O 24%"}, {"frequency_cm-1": 160, "symmetry": "Bg", "relative_intensity": null, "raman_active": true, "kinetic_energy": "Se 66%, O 34%"}, {"frequency_cm-1": 163, "symmetry": "Bg", "relative_intensity": null, "raman_active": true, "kinetic_energy": "Se 69%, O 31%"}, {"frequency_cm-1": 166, "symmetry": "Bu (⊥ b)", "relative_intensity": 2, "raman_active": false, "kinetic_energy": "O 58%, Mn 32%"}, {"frequency_cm-1": 176, "symmetry": "Ag", "relative_intensity": null, "raman_active": true, "kinetic_energy": "Se 51%, O 49%"}, {"frequency_cm-1": 209, "symmetry": "Au (∥ b)", "relative_intensity": 0, "raman_active": false, "kinetic_energy": "O 67%, Se 25%"}, {"frequency_cm-1": 212, "symmetry": "Ag", "relative_intensity": null, "raman_active": true, "kinetic_energy": "O 59%, Se 41%"}, {"frequency_cm-1": 217, "symmetry": "Bg", "relative_intensity": null, "raman_active": true, "kinetic_energy": "O 75%, Se 25%"}, {"frequency_cm-1": 234, "symmetry": "Bu (⊥ b)", "relative_intensity": 11, "raman_active": false, "kinetic_energy": "O 71%, Se 24%"}, {"frequency_cm-1": 237, "symmetry": "Bu (⊥ b)", "relative_intensity": 0, "raman_active": false, "kinetic_energy": "O 95%"}, {"frequency_cm-1": 243, "symmetry": "Au (∥ b)", "relative_intensity": 0, "raman_active": false, "kinetic_energy": "O 64%, Mn 25%"}, {"frequency_cm-1": 256, "symmetry": "Bg", "relative_intensity": null, "raman_active": true, "kinetic_energy": "O 91%"}, {"frequency_cm-1": 258, "symmetry": "Au (∥ b)", "relative_intensity": 6, "raman_active": false, "kinetic_energy": "O 67%, Se 18%, Mn 15%"}, {"frequency_cm-1": 280, "symmetry": "Au (∥ b)", "relative_intensity": 5, "raman_active": false, "kinetic_energy": "O 59%, Mn 37%"}, {"frequency_cm-1": 298, "symmetry": "Ag", "relative_intensity": null, "raman_active": true, "kinetic_energy": "O 94%"}, {"frequency_cm-1": 330, "symmetry": "Au (∥ b)", "relative_intensity": 2, "raman_active": false, "kinetic_energy": "Mn 51%, O 43%"}, {"frequency_cm-1": 335, "symmetry": "Bu (⊥ b)", "relative_intensity": 0, "raman_active": false, "kinetic_energy": "Mn 60%, Se 21%, O 19%"}, {"frequency_cm-1": 336, "symmetry": "Ag", "relative_intensity": null, "raman_active": true, "kinetic_energy": "O 93%"}, {"frequency_cm-1": 341, "symmetry": "Bu (⊥ b)", "relative_intensity": 40, "raman_active": false, "kinetic_energy": "O 62%, Mn 33%"}, {"frequency_cm-1": 365, "symmetry": "Bu (⊥ b)", "relative_intensity": 40, "raman_active": false, "kinetic_energy": "Mn 57%, O 36%"}, {"frequency_cm-1": 367, "symmetry": "Bg", "relative_intensity": null, "raman_active": true, "kinetic_energy": "O 97%"}, {"frequency_cm-1": 378, "symmetry": "Au (∥ b)", "relative_intensity": 1, "raman_active": false, "kinetic_energy": "O 48%, Mn 45%"}, {"frequency_cm-1": 458, "symmetry": "Ag", "relative_intensity": null, "raman_active": true, "kinetic_energy": "O 95%"}, {"frequency_cm-1": 464, "symmetry": "Bg", "relative_intensity": null, "raman_active": true, "kinetic_energy": "O 86%"}, {"frequency_cm-1": 468, "symmetry": "Ag", "relative_intensity": null, "raman_active": true, "kinetic_energy": "O 91%"}, {"frequency_cm-1": 483, "symmetry": "Bg", "relative_intensity": null, "raman_active": true, "kinetic_energy": "O 96%"}, {"frequency_cm-1": 508, "symmetry": "Au (∥ b)", "relative_intensity": 38, "raman_active": false, "kinetic_energy": "O 78%, Mn 20%"}, {"frequency_cm-1": 513, "symmetry": "Bu (⊥ b)", "relative_intensity": 31, "raman_active": false, "kinetic_energy": "O 71%, Mn 27%"}, {"frequency_cm-1": 520, "symmetry": "Bu (⊥ b)", "relative_intensity": 50, "raman_active": false, "kinetic_energy": "O 75%, Mn 20%"}, {"frequency_cm-1": 533, "symmetry": "Au (∥ b)", "relative_intensity": 17, "raman_active": false, "kinetic_energy": "O 71%, Mn 27%"}, {"frequency_cm-1": 547, "symmetry": "Ag", "relative_intensity": null, "raman_active": true, "kinetic_energy": "O 83%, Se 17%"}, {"frequency_cm-1": 560, "symmetry": "Bg", "relative_intensity": null, "raman_active": true, "kinetic_energy": "O 87%"}, {"frequency_cm-1": 598, "symmetry": "Au (∥ b)", "relative_intensity": 14, "raman_active": false, "kinetic_energy": "O 68%, Mn 18%"}, {"frequency_cm-1": 599, "symmetry": "Bu (⊥ b)", "relative_intensity": 87, "raman_active": false, "kinetic_energy": "O 76%", "motion": "stretches Se–O"}, {"frequency_cm-1": 624, "symmetry": "Au (∥ b)", "relative_intensity": 19, "raman_active": false, "kinetic_energy": "O 80%, Se 16%", "motion": "stretches Se–O"}, {"frequency_cm-1": 627, "symmetry": "Bu (⊥ b)", "relative_intensity": 100, "raman_active": false, "kinetic_energy": "O 77%", "motion": "stretches Se–O"}, {"frequency_cm-1": 658, "symmetry": "Au (∥ b)", "relative_intensity": 49, "raman_active": false, "kinetic_energy": "O 83%", "motion": "stretches Se–O"}, {"frequency_cm-1": 659, "symmetry": "Bu (⊥ b)", "relative_intensity": 69, "raman_active": false, "kinetic_energy": "O 84%", "motion": "stretches Se–O"}, {"frequency_cm-1": 681, "symmetry": "Ag", "relative_intensity": null, "raman_active": true, "kinetic_energy": "O 89%", "motion": "stretches Se–O"}, {"frequency_cm-1": 685, "symmetry": "Bg", "relative_intensity": null, "raman_active": true, "kinetic_energy": "O 87%", "motion": "stretches Se–O"}, {"frequency_cm-1": 700, "symmetry": "Ag", "relative_intensity": null, "raman_active": true, "kinetic_energy": "O 88%", "motion": "stretches Se–O"}, {"frequency_cm-1": 783, "symmetry": "Bg", "relative_intensity": null, "raman_active": true, "kinetic_energy": "O 87%", "motion": "stretches Se–O"}, {"frequency_cm-1": 818, "symmetry": "Bu (⊥ b)", "relative_intensity": 0, "raman_active": false, "kinetic_energy": "O 91%", "motion": "stretches Se–O"}, {"frequency_cm-1": 824, "symmetry": "Au (∥ b)", "relative_intensity": 0, "raman_active": false, "kinetic_energy": "O 91%", "motion": "stretches Se–O"}, {"frequency_cm-1": 827, "symmetry": "Ag", "relative_intensity": null, "raman_active": true, "kinetic_energy": "O 93%", "motion": "stretches Se–O"}, {"frequency_cm-1": 828, "symmetry": "Bg", "relative_intensity": null, "raman_active": true, "kinetic_energy": "O 92%", "motion": "stretches Se–O"}]}, "structure": {"cell": {"a": 5.074, "b": 6.812, "c": 8.817, "beta": 124.28}, "sites": [["Mn", "2a", 0, 0, 0], ["Se", "4e", 0.3126, 0.1733, 0.7989], ["O", "4e", 0.1946, 0.0863, 0.2451], ["O", "4e", 0.2866, 0.7172, 0.5862], ["O", "4e", 0.2922, 0.1603, 0.9881]], "relaxed_in": "r²SCAN+U (U = 1.7 eV on Mn)", "starting_structure": "a calculated one from the Materials Project"}, "ground_state": {"method": "r²SCAN+U", "program": "dft", "energy_above_hull_meV_per_atom": 0, "magnetic_order": "ferromagnetic"}, "notes_on_the_results": {"notes": ["The second strongest line, at 599 cm⁻¹, is 87% as strong as the strongest, so a small error could make them change places.", "The Born charges, as means over directions and each element's atoms, are 4.60 for Mn, 3.53 for Se and −1.94 for O. A line's dipole needn't follow from the mean Born charges, since their principal values run from 3.51 to 5.47 for Mn, from 1.36 to 4.89 for Se and from −4.26 to −0.66 for O."]}, "run_times": {"this_property": ["r²SCAN+U finite-difference Γ-point phonons with their ground state (18 atoms, 60 k-points, spin-polarised): 7.4 min on 16 vCPUs (AMD EPYC).", "r²SCAN+U single point with Berry-phase polarisation, 28 runs (18 atoms, 120 k-points, spin-polarised): 59 s to 2.9 min each on 16 vCPUs, summing to 49 min.", "HSE06 single point (18 atoms, 24 k-points, spin-polarised): 79 s on 16 vCPUs (Intel Xeon).", "HSE06 DFPT permittivity and Born charges with their ground state (18 atoms, 24 k-points, spin-polarised): 14 min on 32 vCPUs (AMD EPYC).", "Together these used 23 vCPU-hours."]}}